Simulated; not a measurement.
{"property": "capture of carriers at a defect's level", "host": "α-quartz SiO₂", "formula": "SiO2", "space_group": "P3_221", "defect": "As on a site of Si next to Ga on a site of Si", "symbol": "As_Si–Ga_Si", "level": "(0/-1)", "series": ["Capture at the levels of As_Si–Ga_Si in α-quartz SiO₂", "Capture at the (0/-1) level of As_Si in α-quartz SiO₂, alone and with a neighbouring defect", "Capture at the (0/-1) level of Ga_Si in α-quartz SiO₂, alone and with a neighbouring defect"], "method": "Every value is calculated by DFT, and not measured, in our plane-wave PAW DFT code. Each is under its method's name: the screened hybrid HSE06; DD-r²SCAN, which is r²SCAN with a share of 1/ε∞ = 0.417 of unscreened exact exchange; the middle-range hybrid HISS; or plain r²SCAN, whose gap is too narrow. The cell has 144 sites, on r²SCAN's lattice, with one mean-value k-point and smooth cutoffs centred on 510 eV (HSE06 and HISS) and 540 eV (DD-r²SCAN and r²SCAN). Each charge's start came from a search of many sites, shapes and spins in r²SCAN and HSE06, on an earlier build. HSE06 relaxed those starts. To find two states that a downhill path joins, one charge's structure is then given the other charge and relaxed. Each method relaxed both states at those spins, and followed each along the line through the minima, with closed shells kept unpolarised. Lower electronic states were searched for at both minima's structures, and not at the other points. The points take a looser SCF tolerance than the default, which moved a test's energy by under 0.2 meV. Where the carrier leaves its orbital on the defect, the difference of the two curves is extended as a straight line. Levels have Kumagai and Oba's correction (Phys. Rev. B 89, 195205), and count from that method's own band edges. The ions beyond the cell are added, as a second vibration that a point charge displaces, to the relaxation energies, Huang–Rhys factors, light, barriers and cross-sections. Cross-sections follow Alkauskas, Yan and Van de Walle (Phys. Rev. B 90, 075202), on each method's anharmonic curves. All take HSE06's electron–phonon coupling with the bands within 26 meV of the edge, uncorrected for the cell's charge, and a point charge's Sommerfeld factor at HSE06's harmonic mean mass. That analysis is by our own code. There is no spin–orbit coupling, dispersion term, vibrational entropy or narrowing of the gap by vibrations.", "lab_check": {"result": "This kind missed most of the marks that were set before it was compared with measurements. Only its levels passed. The figures are HSE06's, mostly for Si, Ge and GaN, and no gate oxide or silicon nitride was checked.", "levels": "Passed in HSE06 and DD-r²SCAN, and missed in the other two. 55 of 57 were found, and missed by 0.13 eV on average (10% of the gap), and by up to 0.67. DD-r²SCAN's missed by 0.13, HISS's by 0.18 and r²SCAN's by 0.28. Differences within a host missed by 0.14 eV, which is 90% of their mean size, though those over 0.2 eV had the right sign in 93% of pairs. The only three in oxides (Ga₂O₃ and ZnO) were all about 0.4 eV too shallow (34 to 71% of their depth). HSE06's gaps of GaN and AlN are 8% too narrow, and the other hybrids' 5 to 16% too wide. Oxides' gaps may be further off.", "relaxation_energies": "Missed. 20 were too large by 0.17 eV on average (53% of the measured mean), as an offset and not a factor, and the other hybrids' were larger still. In GaN about 0.07 eV of that comes from how the measured ones are defined. Changes within a host were good to 28%, and those over 0.1 eV had the right sign in 96% of pairs. Ten phonon energies were 37% too low, largely as they leave out the ions beyond the cell.", "light": "Missed. All 16 energies were too low, by 0.45 eV on average (17%; DD-r²SCAN's missed by 12% and HISS's by 11%) and by up to 1.3 in ZnO, though changes over 0.2 eV within a host all had the right sign. Ten widths in GaN were within 11% on average, but their order was unreliable.", "cross_sections": "Missed badly. 30 of 44 got a value. The 16 that release under three times their relaxation energy were off by a median factor of 10, and by up to 10⁵. The other 14 were off by a median factor of about 6,000, and by up to 10¹⁰ or more, nearly all too low, as were all 7 at attractive centres.", "barriers": "Missed. The cross-sections' own had a value for only 11, which missed by 0.02 eV on average, or as much as their size. Of the 16 classical barriers on the curves, 8 were under 0.1 eV, and the rest were 0.12 to 2.3 eV. So a high barrier or a small cross-section here doesn't show that the real capture is slow."}, "known_error": "A random sample, of 69 levels of 25 defects, was repeated in HSE06 in a cell about twice as large, at one k-point. In gaps over 2 eV the levels moved by 0.3% of the gap on average, the relaxation energies by 1.5% of their mean and the barriers by 5% of theirs. In narrower gaps those were 1.3%, 7% and 27%, the last mostly in a few cases. Cross-sections typically moved under twofold, but at worst by over 10⁵ (in Ge). By the later, fuller set of those repeats, about one in nine distances between the minima, and one in seven Huang–Rhys factors, moved by 10% or more. Searching 26 crossings in all coordinates changed their barriers by about 20% of their mean, and lowered 5 by over 0.1 eV. In a small cell, VASP's HSE06 repeated 172 sums of the two relaxation energies to 0.3% of their mean in the wider gaps, and to 0.5% in the narrower. In one more it ended in another electronic state, and was 55% higher. A barrier that rests on an extended curve is rough. Searching 61 defects again, with three times the random moves, found a lower state at 7 of their 183 stable charges (4%).", "definitions": "Q is the mass-weighted distance along the straight line from the higher charge's minimum (x = 0) to the lower's (x = 1). A charge's relaxation energy is its energy at the other's structure above its own minimum. Its phonon energy is from the cell's curvature along Q about that minimum, and its Huang–Rhys factor counts the phonons in its relaxation. A barrier on the curves is the least classical energy at which the two states meet, with the carrier at its band's edge. Tunnelling or a crossing off the line can make a real activation energy far lower, and a repulsive centre's field adds to it. Marcus's is (released − λ)²/4λ, for the mean relaxation energy λ, where the two are within twofold. A capture is inverted if it releases more than the final charge's relaxation energy. Light's energies are vertical ones, between the level and that band's edge. They're given where they lie in the gap and both charges keep the carrier on the defect, and don't show that it glows. A width is at half height, for a Gaussian. It takes one vibration along the line for all those in the cell, and so is narrower than they would give wherever soft and stiff ones both take part. A cross-section is for direct capture by many phonons alone, into one final structure, and is the coefficient over √(3kT/m), with the density-of-states mass. It leaves out capture through excited or hydrogen-like states, other vibrations, Auger capture and light, so a real one can be far larger. The carrier is taken to be in its band, though many oxides trap holes by themselves. A host's atom between the sites, with an empty site beside it, has sometimes just swung aside by about 1 Å, with its bonds whole. A small v is a vacancy.", "notes_with_values_in_HSE06_unless_they_name_another_method": ["Some of these results are doubtful; see the notes after them."], "band_gap_eV": {"HSE06": 7.82, "DD-r²SCAN": 10.58, "HISS": 8.97, "r²SCAN": 6.61}, "level_above_valence_band_eV": {"HSE06": 5.62, "DD-r²SCAN": 7.48, "HISS": 6.52, "r²SCAN": 4.57}, "distance_between_the_minima_u½Å": {"HSE06": 5.49, "DD-r²SCAN": 5.73, "HISS": 5.68, "r²SCAN": 5.47}, "longest_move_of_an_atom_Å": {"HSE06": 0.67, "DD-r²SCAN": 0.69, "HISS": 0.68, "r²SCAN": 0.67}, "part_of_each_relaxation_energy_from_ions_beyond_the_cell_eV": 0.33, "states": [{"charge": 0, "net_spin_μB": 0, "structure_in_HSE06": "One Ga lies on a 4-fold site of Si, with 4 O at 1.78 to 1.89 Å. One As lies on a 4-fold site of Si, with 4 O at 1.63 to 1.68 Å. Those two atoms are 3.21 Å apart.", "relaxation_energy_eV": {"HSE06": 2.84, "DD-r²SCAN": 3.2, "HISS": 3.13, "r²SCAN": 2.65}, "phonon_energy_meV": {"HSE06": 29, "DD-r²SCAN": 30, "HISS": 30, "r²SCAN": 29}, "Huang_Rhys_factor": {"HSE06": 89.0, "DD-r²SCAN": 99.0, "HISS": 97.0, "r²SCAN": 83.0}}, {"charge": -1, "net_spin_μB": 1, "structure_in_HSE06": "One Ga lies on a 4-fold site of Si, with 4 O at 1.80 to 1.83 Å. One As lies 0.33 Å from a 4-fold site of Si, with 4 O at 1.68 to 1.88 Å. Those two atoms are 3.25 Å apart.", "relaxation_is_a_rough_one_from_an_extended_curve_in": "r²SCAN", "relaxation_energy_eV": {"HSE06": 2.29, "DD-r²SCAN": 2.79, "HISS": 2.65, "r²SCAN": 2.3}, "phonon_energy_meV": {"HSE06": 32, "DD-r²SCAN": 33, "HISS": 33, "r²SCAN": 31}, "Huang_Rhys_factor": {"HSE06": 65.0, "DD-r²SCAN": 77.0, "HISS": 74.0, "r²SCAN": 67.0}}], "electron_capture": {"reaction": "As_Si–Ga_Si(0) + e⁻ → As_Si–Ga_Si(-1)", "centre": "neutral", "energy_released_eV": {"HSE06": 2.21, "DD-r²SCAN": 3.1, "HISS": 2.45, "r²SCAN": 2.04}, "barrier_rests_on_an_extended_curve_in": "r²SCAN", "barrier_on_the_curves_eV": {"HSE06": 0.0, "DD-r²SCAN": 0.06, "HISS": 0.02, "r²SCAN": 0.02}, "Marcus's_barrier_eV": {"HSE06": 0.01, "DD-r²SCAN": 0.0, "HISS": 0.02, "r²SCAN": 0.02}, "emitted_light_eV": {"DD-r²SCAN": 0.31}, "absorbed_light_that_frees_the_carrier_eV": {"HSE06": 5.05, "DD-r²SCAN": 6.3, "HISS": 5.59, "r²SCAN": 4.69}, "doubts_on_the_cross_section": "A value over 8.7e-14 cm² passes what s-wave scattering allows at 300 K, so it only shows that the capture is very fast.", "direct_multiphonon_cross_section_at_300_K_cm²": {"HSE06": 3.4e-13, "DD-r²SCAN": 1.1e-13, "HISS": 3e-13, "r²SCAN": 1.8e-13}, "its_range_among_the_hybrids_in_decades": 0.5, "in_HSE06": {"coupling_eV_per_u½Å": 0.079, "coupling_taken_at": "As_Si–Ga_Si(-1)", "Sommerfeld_factor_at_300_K": 1.0, "coefficient_at_300_K_cm³_per_s": 5.7e-06, "cross_section_cm²": {"150 K": 5.1e-13, "450 K": 2.6e-13}, "its_activation_energy_near_300_K_eV": -0.02}}, "hole_capture": {"reaction": "As_Si–Ga_Si(-1) + h⁺ → As_Si–Ga_Si(0)", "centre": "attractive", "energy_released_eV": {"HSE06": 5.62, "DD-r²SCAN": 7.48, "HISS": 6.52, "r²SCAN": 4.57}, "barrier_on_the_curves_eV": {"DD-r²SCAN": "over 2.5"}, "Marcus's_barrier_eV": {"HSE06": 0.91, "DD-r²SCAN": 1.68, "HISS": 1.14, "r²SCAN": 0.44}, "emitted_light_eV": {"HSE06": 2.77, "DD-r²SCAN": 4.28, "HISS": 3.39, "r²SCAN": 1.92}, "its_width_at_0_K_eV": {"HSE06": 0.7, "DD-r²SCAN": 0.74, "HISS": 0.73, "r²SCAN": 0.67}, "absorbed_light_that_frees_the_carrier_eV": {"DD-r²SCAN": 10.27}, "doubts_on_the_cross_section": "With the coupling at As_Si–Ga_Si(-1) instead, HSE06 gives 2.2e-24 cm². An attractive centre often captures much faster through its hydrogen-like states.", "direct_multiphonon_cross_section_at_300_K_cm²": {"HSE06": 8.6e-23, "DD-r²SCAN": "under 1e-24", "HISS": "under 1e-24", "r²SCAN": 1.9e-18}, "in_HSE06": {"coupling_eV_per_u½Å": 0.014, "coupling_taken_at": "As_Si–Ga_Si(0)", "Sommerfeld_factor_at_300_K": 63.0, "coefficient_at_300_K_cm³_per_s": 4.9e-16, "cross_section_cm²": {"150 K": 1.3e-23, "450 K": 8.3e-22}, "its_activation_energy_near_300_K_eV": 0.12}}, "agreement_between_methods": {"the_level_lies": {"in the gap's upper half": "HSE06, DD-r²SCAN, HISS and r²SCAN"}, "the_lower_barrier_on_the_curves_is": {"the electron's": "HSE06, DD-r²SCAN, HISS and r²SCAN"}, "the_electron's_capture_is": {"not inverted": "HSE06, HISS and r²SCAN", "inverted": "DD-r²SCAN"}, "the_hole's_capture_is": {"inverted": "HSE06, DD-r²SCAN, HISS and r²SCAN"}, "range_of_λ_among_the_hybrids_as_percent_of_its_mean": 15}, "atoms_in_HSE06": {"orbital_that_takes_the_carrier": "By Löwdin's projections at x = 0.5 and one k-point, which can make like atoms differ, it has 43% on As1 (mostly s), 18% on O4 (mostly p) and 15% on O3 (mostly p), and 1% on the half of the atoms that is furthest from the defect.", "bonds_and_near_distances_that_change_most_Å_from_0_to_-1": ["O3–O4 2.75 → 3.60", "O4–As1 1.683 → 1.877", "As1–O3 1.681 → 1.843", "O2–As1 1.675 → 1.746", "O1–Ga1 1.887 → 1.826", "Si1–O3 1.666 → 1.615", "O1–As1 1.632 → 1.681"], "columns": "atom | place at x = 0, in Å from the defect's middle | move to x = 1, in Å | moments at x = 0 and 1, in μB | Bader charges likewise", "nearest_atoms": ["Ga1 | 0.79 -1.06 0.92 | -0.04 0.15 -0.11 | 0.00 0.01 | 2.06 2.07", "As1 | -0.79 1.06 -0.92 | -0.06 0.23 -0.06 | 0.00 0.37 | 3.03 2.36", "O1 | 0.17 0.63 0.33 | 0.02 0.10 -0.12 | 0.00 0.03 | -1.23 -1.28", "O2 | -1.77 -0.15 -1.54 | 0.03 0.02 0.04 | 0.00 0.04 | -1.42 -1.47", "O3 | -1.82 2.28 -0.40 | -0.35 -0.28 0.50 | 0.00 0.22 | -1.42 -1.42", "O4 | 0.12 1.60 -2.23 | 0.24 -0.17 -0.18 | 0.00 0.24 | -1.43 -1.41", "O5 | 2.43 -0.68 1.49 | -0.01 0.01 -0.05 | 0.00 0.00 | -1.53 -1.54", "O6 | -0.30 -1.59 2.23 | 0.03 0.08 -0.06 | 0.00 0.00 | -1.53 -1.54", "O7 | 0.71 -2.12 -0.51 | -0.01 -0.01 0.01 | 0.00 0.00 | -1.53 -1.54", "Si1 | -1.78 3.33 0.89 | -0.09 -0.05 0.14 | 0.00 0.02 | 3.34 3.33", "O8 | -2.73 2.76 2.04 | 0.00 0.27 0.32 | 0.00 0.01 | -1.67 -1.67"]}, "curves_in_HSE06": {"columns": "x | Q in u½Å | the cell's energy in eV above its own minimum, of As_Si–Ga_Si(0) | of As_Si–Ga_Si(-1). Brackets mark a point that the curve leaves out, as one charge's electrons are changing their state there or before it, and a dash one that wasn't obtained.", "points": ["-0.80 | -4.40 | 2.633 | (4.436)", "-0.61 | -3.37 | 1.430 | (3.399)", "-0.42 | -2.32 | 0.628 | (2.706)", "-0.22 | -1.22 | 0.162 | (2.267)", "0.00 | 0.00 | 0.000 | 1.959", "0.17 | 0.91 | 0.080 | 1.693", "0.33 | 1.83 | 0.309 | 1.294", "0.50 | 2.74 | 0.673 | 0.817", "0.67 | 3.66 | 1.165 | 0.388", "0.83 | 4.57 | 1.780 | 0.101", "1.00 | 5.49 | 2.509 | 0.000", "1.20 | 6.57 | 3.505 | 0.142", "1.41 | 7.72 | 4.684 | 0.590", "1.63 | 8.97 | 6.057 | 1.378", "1.89 | 10.37 | (7.670) | 2.565"]}, "host_crystal": {"primitive_cell_Å": ["4.9192 0.0000 0.0000", "-2.4596 4.2602 0.0000", "0.0000 0.0000 5.4160"], "supercell_matrix": [[-2, 1, 0], [-2, -3, 0], [2, 1, 2]], "nearest_image_Å": 13, "means_over_directions_in_r²SCAN": {"optical_permittivity": 2.4, "static_permittivity": 4.5, "mean_longitudinal_optical_phonon_meV": 124}, "masses_of_one_band_and_valley_in_HSE06": {"electron": {"density_of_states": 0.49, "harmonic_mean": 0.49}, "hole": {"density_of_states": 4.2, "harmonic_mean": 3.0}}}, "notes_on_the_results": {"notes_with_values_in_HSE06_unless_they_name_another_method": ["As_Si–Ga_Si(-1) is never the lowest charge (a negative U), by at least 0.12 eV: 0 and -2 are equal at 5.50 eV from the valence band's edge.", "In HSE06, DD-r²SCAN, HISS and r²SCAN an atom moves by over 0.6 Å, so one straight vibration describes the change only roughly.", "A level that involves a strongly relaxed state can depend on the cell. "]}, "run_times": ["HSE06 relaxation and search for lower electronic states in our DFT code, 3 runs (144 atoms): 17 to 26 s each on one H100.", "HSE06 in our DFT code: both charges' relaxations, the points of both curves, and the searches for lower electronic states (144 atoms): 177 s on one H100.", "HSE06 relaxation of the perfect supercell, and band edges in the primitive cell, in our DFT code (144 atoms): 15 s on one H200.", "HSE06 electron–phonon couplings with the band edges in our DFT code (144 atoms): 112 s on one H100.", "DD-r²SCAN in our DFT code: both charges' relaxations, the points of both curves, and the searches for lower electronic states (144 atoms): 208 s on one H100.", "DD-r²SCAN relaxation of the perfect supercell, and band edges in the primitive cell, in our DFT code (144 atoms): 14 s on one H200.", "HISS in our DFT code: both charges' relaxations, the points of both curves, and the searches for lower electronic states (144 atoms): 194 s on one H100.", "HISS relaxation of the perfect supercell, and band edges in the primitive cell, in our DFT code (144 atoms): 24 s on one H200.", "r²SCAN in our DFT code: both charges' relaxations, the points of both curves, and the searches for lower electronic states (144 atoms): 832 s on 32 vCPUs (AMD EPYC 9755).", "r²SCAN relaxation of the perfect supercell, and band edges in the primitive cell, in our DFT code (144 atoms): 10 s on 32 vCPUs (AMD EPYC)."]}